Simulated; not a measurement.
{"formula": "Li2Mo3S4", "space_group": "P1", "property": "spin–orbit splittings at the band edges", "method": {"name": "r²SCAN with spin–orbit coupling", "program": "dft", "known_error": "In our tests on 11 semiconductors with no atom heavier than tellurium, r²SCAN's split-off energies were typically 5% under the measured ones (in Carrier and Wei, arXiv:cond-mat/0403409), while its gaps are usually too narrow, and its spin splittings have had only one test against measurement (Sakano et al., arXiv:1205.3005)."}, "notes": ["The bands, and so the gap, were made self-consistent with spin–orbit coupling, with no atom moved.", "Coordinates of k are in the reciprocal axes of the conventional cell.", "The remaining notes are on the crystal's structure and ground state.", "The gap in r²SCAN is typically 20 to 30% too narrow, by our tests."], "structure": {"cell": {"a": 6.683, "b": 6.694, "c": 6.708, "alpha": 94.84, "beta": 95.37, "gamma": 94.25}, "sites": [["Li", "1a", 0, 0, 0], ["Li", "1a", 0.01, 0.4006, 0.3883], ["Li", "1a", 0.0663, 0.4918, 0.8783], ["Li", "1a", 0.5801, 0.4167, 0.0427], ["Mo", "1a", 0.2208, 0.9799, 0.4245], ["Mo", "1a", 0.3982, 0.6716, 0.5581], ["Mo", "1a", 0.4386, 0.0219, 0.7763], ["Mo", "1a", 0.5289, 0.8465, 0.2507], ["Mo", "1a", 0.5716, 0.1975, 0.4706], ["Mo", "1a", 0.7473, 0.8875, 0.6026], ["S", "1a", 0.1138, 0.8108, 0.7203], ["S", "1a", 0.1976, 0.652, 0.2221], ["S", "1a", 0.272, 0.3075, 0.6374], ["S", "1a", 0.3572, 0.1451, 0.1408], ["S", "1a", 0.6105, 0.7257, 0.8844], ["S", "1a", 0.696, 0.5617, 0.393], ["S", "1a", 0.7735, 0.2208, 0.8036], ["S", "1a", 0.8532, 0.0555, 0.3073]], "relaxed_in": "r²SCAN", "starting_structure": "a calculated one from the Alexandria database"}, "values": {"r²SCAN_gap_without_the_coupling_eV": 1.58, "r²SCAN_gap_with_the_coupling_eV": 1.57, "valence_top_at": "near k = (0.29, 0.17, 0.08)", "conduction_bottom_at": "near k = (−0.14, 0.48, 0.21)", "valence_spin_splitting_meV": 3, "conduction_spin_splitting_meV": 1}, "ground_state": {"method": "r²SCAN", "program": "dft", "energy_above_hull_meV_per_atom": 0, "magnetic_order": "none"}, "notes_on_the_results": {"notes": ["Without the coupling, neither edge is a threefold level that lies clear of the other bands, so no split-off energy is given.", "Spins at the valence edge: the band's two branches lie 2.7 meV apart. The edge is a valley away from the k-points at which time reversal makes them meet, so it has no linear coefficient.", "Spins at the conduction edge: the band's two branches lie 1.3 meV apart. The edge is a valley away from the k-points at which time reversal makes them meet, so it has no linear coefficient."]}, "run_times": {"this_property": ["r²SCAN+SOC single point with band energies (18 atoms, 36 k-points, with a search for the band edges over many further k-points): 66 s on 16 vCPUs (AMD EPYC)."]}}